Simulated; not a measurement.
{"formula": "ScTa5Ru6", "space_group": "Cmmm", "property": "relaxed structure and formation energy", "method": {"name": "r²SCAN", "program": "dft", "known_error": "On alloys and other crystals with few anions or none in our tests, it missed measured formation enthalpies by 0.05 eV per atom and volumes by 1.5% on average. Its competing phases and elements may have used any of our builds. Put on one zero, their energies agreed within 0.13 meV per atom in nine of ten, but about one magnetic run in fifty ended in another state."}, "notes": ["A learned potential took the relaxation's first steps, and DFT finished it. No distortion of lower symmetry was looked for, except any that an order of spins or orbitals brings, so the crystal may be unstable against one.", "The values with spin–orbit coupling rest on a further run, with no atom moved and the spins started along c. All the others leave it out.", "The hull is built from a list of measured and predicted phases of these elements, in the same method. Most of those were relaxed by a learned potential and then loosely by DFT, which in a few left the potential's cell as it was.", "In our tests the cohesive energies of 22 transition metals missed by 0.4 eV per atom on average, and a compound carries its elements' errors in proportion.", "The states at the Fermi level are averaged over about 0.1 eV.", "A label such as Ta1 counts that element's sites, in the structure's order.", "The formation energy is relative to hcp Sc (ferromagnetic in r²SCAN, unlike the real metal; the moments lower that metal by about 40 meV per Sc atom), bcc Ta and hcp Ru.", "Our list of phases has no other structure of this formula, so none was compared.", "The magnetic orders were compared without spin–orbit coupling, which is strong on Ru, and can change which is lowest."], "caution": "Some of these results are doubtful; see the notes after them.", "structure": {"cell": {"a": 4.483, "b": 13.47, "c": 6.274}, "sites": [["Sc", "2a", 0, 0, 0], ["Ta", "2d", 0, 0, 0.5], ["Ta", "4i", 0, 0.3323, 0], ["Ta", "4j", 0, 0.3319, 0.5], ["Ru", "4l", 0, 0.5, 0.2529], ["Ru", "8n", 0, 0.1664, 0.2509]], "relaxed_in": "r²SCAN", "before_relaxation": {"source": "a calculated one from the Alexandria database", "space_group": "Cmmm", "cell": {"a": 4.407, "b": 13.214, "c": 6.615}, "sites": [["Sc", "2a", 0, 0, 0], ["Ta", "2d", 0, 0, 0.5], ["Ta", "4i", 0, 0.3342, 0], ["Ta", "4j", 0, 0.3323, 0.5], ["Ru", "4l", 0, 0.5, 0.2501], ["Ru", "8n", 0, 0.1684, 0.245]]}}, "values": {"formation_energy_eV_per_atom": -0.451, "energy_above_hull_meV_per_atom": 62, "cohesive_energy_eV_per_atom": 7.25, "band_gap_eV": 0.0, "states_at_fermi_level_per_eV_per_atom": 0.81, "unenhanced_sommerfeld_coefficient_mJ_per_K2_per_mol_of_atoms": 1.9, "density_g_per_cm3": 13.64, "volume_Å3_per_atom": 15.78, "magnetic_order": "ferromagnetic", "kind_of_order_is_decided_in_this_method": false, "net_moment_μB_per_formula_unit": 1.68, "formation_energy_with_spin_orbit_eV_per_atom": -0.46, "band_gap_with_spin_orbit_eV": 0.0, "states_at_fermi_level_with_spin_orbit_per_eV_per_atom": 0.82, "dimensions_of_bonding": 3, "is_polar": false, "nearest_neighbours_Å": {"Ta–Ru": 2.72, "Sc–Ru": 2.74}, "neighbours": {"Sc": "8 Ru (4 at 2.74 and 4 at 2.75 Å) and 6 Ta (2 at 3.14 and 4 at 3.18 Å)", "Ta1": "8 Ru at 2.73 Å, 2 Sc at 3.14 Å and 4 Ta at 3.19 Å", "Ta2": "8 Ru (2 at 2.73, 4 at 2.74 and 2 at 2.76 Å), 4 Ta (2 at 3.14 and 2 at 3.15 Å) and 2 Sc at 3.18 Å", "Ta3": "8 Ru (2 at 2.72, 4 at 2.73 and 2 at 2.74 Å) and 6 Ta (2 at 3.14, 2 at 3.15 and 2 at 3.19 Å)", "Ru1": "6 Ta (2 at 2.73, 2 at 2.74 and 2 at 2.76 Å), 2 Sc at 2.75 Å and 6 Ru (1 at 3.10 and 5 at 3.17 Å)", "Ru2": "7 Ta (1 at 2.72, 4 at 2.73 and 2 at 2.74 Å), 1 Sc at 2.74 Å and 6 Ru at 3.13 to 3.18 Å"}, "lowest_mixture_of_other_formulas": [{"formula": "TaRu", "space_group": "P2/m", "share_of_atoms": 0.667, "formation_energy_eV_per_atom": -0.429, "structure_is_from": "our own calculations"}, {"formula": "ScTaRu2", "space_group": "Fm-3m", "share_of_atoms": 0.333, "formation_energy_eV_per_atom": -0.68, "structure_is_from": "the Materials Project"}], "energy_above_that_mixture_meV_per_atom": 62}, "notes_on_the_results": {"notes": ["The magnetic order is undecided, since the lowest states are too close to rank with confidence. DFT often gives a metal weak moments that the real one lacks, so this one's may not be real."]}, "run_times": {"relaxation_and_ground_state": ["The learned potential PET-MAD, first guess at the structure, which DFT may not use (12 atoms): 11 s on 4 vCPUs (Intel Xeon).", "r²SCAN single point, 9 runs (12 atoms): from 11 s (162 k-points, light settings) to 41 s (162 k-points, spin-polarised, light settings) on 4 vCPUs (AMD EPYC), summing to 4.0 min.", "r²SCAN single point, 9 runs: from 14 s (12 atoms, 480 k-points) to 39 s (24 atoms, 96 k-points, spin-polarised, light settings) on 16 vCPUs (AMD EPYC), summing to 4.0 min.", "r²SCAN relaxation, 6 runs: from 19 s (12 atoms, 192 k-points, 9 steps) to 3.8 min (24 atoms, 96 k-points, spin-polarised, 15 steps) on 16 vCPUs (AMD EPYC), summing to 9.2 min.", "r²SCAN single point, 13 runs (24 atoms, spin-polarised, light settings): from 37 s (81 k-points) to 88 s (96 k-points) on 16 vCPUs (AMD EPYC), summing to 12 min.", "r²SCAN relaxation (12 atoms, 192 k-points, spin-polarised, 13 steps): 7.9 min on 16 vCPUs (AMD EPYC).", "r²SCAN single point with band energies (12 atoms, 480 k-points, bands at 214 k-points, spin-polarised): 35 s on 16 vCPUs (AMD EPYC).", "r²SCAN single point with density of states (12 atoms, 135 k-points, 1,080-point k-mesh for the density of states, spin-polarised): 16 s on 16 vCPUs (AMD EPYC).", "r²SCAN+SOC single point with density of states (12 atoms, 135 k-points, 1,080-point k-mesh for the density of states): 60 s on 16 vCPUs (AMD EPYC).", "Together these used 9.6 vCPU-hours."]}}